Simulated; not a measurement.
{"formula": "SrCuZn2F8", "space_group": "Cmmm", "property": "magnetic ground state among collinear orders", "method": {"name": "r²SCAN+U (U = 3 eV on Cu)", "program": "dft", "known_error": "It can choose the wrong order, or give one to a crystal that really has none, and on three antiferromagnets of divalent Cu in our tests, r²SCAN with a U made the strongest coupling 1.3 to 1.9 times the measured one. Its competing phases and elements may have used any of our builds. Put on one zero, their energies agreed within 0.13 meV per atom in nine of ten, but about one magnetic run in fifty ended in another state."}, "notes": ["The moments are spins alone, and a site's is that within a sphere whose radius is about 0.4 of its atom's shortest bond.", "A label such as F3 counts that element's sites, in the structure's order.", "In our tests on five chlorides and bromides, the gap in r²SCAN with a U was up to 1.5 eV too narrow. We have tested no fluoride, whose gap may be several eV too narrow."], "caution": "Some of these results are doubtful; see the notes after them.", "structure": {"cell": {"a": 6.786, "b": 7.208, "c": 6.541}, "sites": [["Sr", "2a", 0, 0, 0], ["Cu", "2d", 0, 0, 0.5], ["Zn", "4l", 0, 0.5, 0.2673], ["F", "4i", 0, 0.332, 0], ["F", "4j", 0, 0.3125, 0.5], ["F", "8o", 0.2033, 0, 0.2907]], "relaxed_in": "r²SCAN+U (U = 3 eV on Cu)", "starting_structure": "a calculated one from the Alexandria database"}, "values": {"magnetic_order": "ferromagnetic", "kind_of_order_is_decided_in_this_method": false, "net_moment_μB_per_formula_unit": 1.0, "magnetisation_T": 0.073, "site_moments_μB": {"Cu": 0.82, "F3": 0.04}}, "ground_state": {"method": "r²SCAN+U", "program": "dft", "energy_above_hull_meV_per_atom": 87}, "notes_on_the_results": {"notes": ["The lowest orders that were compared lie within 1 meV per magnetic atom of each other, so in this method the crystal would order only below about 10 K, if at all, unless other pairs of spins couple more strongly.", "The magnetic order is undecided, since the lowest states are too close to rank with confidence. One of them has opposed spins and no net moment, and the values are for another.", "This is the lowest state found from seven collinear starts. With the full k-points, and relaxed only where that promised a gain, the best other state, in which the share of Cu–Cu pairs that are opposed is half at 4.95 Å and none at 6.54 Å, lies within 0.1 meV per Cu of it. The gap depends on the order: in r²SCAN+U and on the same k-points, another state, with opposed spins and no net moment, has a gap that is 0.12 eV wider.", "The electrons with a U may settle in several states, and this is the lowest that a search found in this cell."]}}